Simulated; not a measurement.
{"formula": "Ba3CdRuO6", "space_group": "R-3c", "property": "band gap and magnetic moments under pressure", "method": {"name": "r²SCAN, from cells of slightly less and more volume with the shape and atoms relaxed, at 0 K", "program": "dft", "known_error": "In our tests of r²SCAN on nine mostly stiff crystals without moments, the gap's dE/d ln V was on average 1.0 eV from the measured one and its dE/dP 7 meV per GPa, though a soft crystal's error per GPa can be many times that, and those tests say nothing of a magnet's slopes."}, "notes": ["The remaining notes are on the crystal's structure and ground state.", "r²SCAN can choose the wrong magnetic order, or give one to a crystal that really has none."], "caution": "Some of these results are doubtful; see the notes after them.", "structure": {"cell": {"a": 10.176, "c": 11.871}, "sites": [["Ba", "18e", 0.3604, 0, 0.25], ["Cd", "6a", 0, 0, 0.25], ["Ru", "6b", 0, 0, 0], ["O", "36f", 0.0168, 0.1663, 0.3958]], "relaxed_in": "r²SCAN", "starting_structure": "a guess, made by putting other elements into another crystal's structure, and relaxing or resizing it with learned potentials"}, "values": {"gap_slope_with_pressure_meV_per_GPa": -10.7, "gap_slope_with_log_volume_eV": 1.11, "least_direct_gap_slope_with_log_volume_eV": 0.99, "log_moment_slope_with_log_volume": 0.09, "hydrostatic_bulk_modulus_GPa": 104}, "ground_state": {"method": "r²SCAN", "program": "dft", "energy_above_hull_meV_per_atom": 0, "band_gap_eV": 0.34, "magnetic_order": "ferromagnetic", "kind_of_order_is_decided_in_this_method": false}, "notes_on_the_results": {"notes": ["With 1% less and more volume (steps of 0.01 in ln V), and the shape and atoms relaxed, in the same magnetic order, the pressure changes by +1.06 and −1.02 GPa, which is a bulk modulus of 104 GPa. Each 1% of volume changes a by 0.35% and c by 0.30%.", "The r²SCAN gap changes by −11 meV when squeezed and by +11 meV when stretched, so dE/d ln V is 1.11 eV and dE/dP is −10.7 meV per GPa.", "The least direct gap changes by −10 meV when squeezed and by +10 meV when stretched, so its dE/d ln V is 0.99 eV and its dE/dP is −9.6 meV per GPa.", "The integral of the spin density's size, which is 0.19 μB per atom, changes by −0.09% when squeezed and by +0.09% when stretched, so d ln m/d ln V is 0.09. The net moment doesn't change.", "A slope of under 1 eV in the volume is within the method's error, so even its sign is unsure.", "The remaining notes are on the crystal's structure and ground state.", "The magnetic order is undecided, since the lowest states are too close to rank with confidence.", "A distortion to a lower symmetry strains the crystal by up to 1.4% and shifts atoms by up to 0.07 Å, which is averaged out in the structure that is given.", "Without a U, the gap in r²SCAN of a compound with moments on an open d shell can be several times too narrow.", "The ground state leaves out spin–orbit coupling, which is strong on Ru, and can change or remove the moments, and with them the order and any gap."]}, "run_times": {"this_property": ["r²SCAN relaxation in a fixed cell, 7 runs (22 atoms, 120 k-points, spin-polarised): from 28 s (1 step) to 1.9 min (5 steps) on 16 vCPUs (Intel Xeon), summing to 8.3 min.", "r²SCAN single point with band energies, 3 runs (22 atoms, 120 k-points, bands at 31 k-points, spin-polarised): 25 to 42 s each on 16 vCPUs (Intel Xeon), summing to 98 s.", "Together these used 2.6 vCPU-hours."]}}